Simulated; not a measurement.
{"formula": "CuSbTe", "space_group": "C2/m", "property": "Bader charges", "method": {"name": "r²SCAN+rVV10, with Bader's analysis of the density", "program": "our DFT code", "known_error": "In our tests on over 100 crystals, our DFT code's and VASP's mean charges of an element differed by 0.01 e in the median, and by about 0.3 e at most, in perchlorates, where our DFT code's match a calculation with all the electrons."}, "notes": ["A Bader charge is not an oxidation state: in a salt it's usually smaller, and in an alloy it also counts how the atoms share the space.", "Our own script averages the atoms' charges, and gives any maximum of the density on a bond between two like atoms of a non-metal or metalloid to those atoms.", "Electrons between the atoms, as in an electride, count as an atom's unless the density has a maximum there.", "The values leave out spin–orbit coupling.", "The remaining notes are on the crystal's structure and ground state.", "r²SCAN+rVV10 puts Cu's and Ag's filled d levels too high, so such a compound's gap is typically 0.6 to 1.1 eV too narrow, and can close."], "caution": "The crystal's structure or ground state is in some doubt; see the notes after the results.", "values": {"mean_charges_e": {"Cu": 0.15, "Sb": 0.19, "Te": -0.34}, "mean_basin_volumes_Å3": {"Cu": 15.5, "Sb": 31.6, "Te": 36.6}}, "structure": {"cell": {"a": 11.599, "b": 4.25, "c": 6.975, "beta": 103.2}, "sites": [["Cu", "4i", 0.1875, 0, 0.4771], ["Sb", "4i", 0.2027, 0, 0.8648], ["Te", "4i", 0.4083, 0, 0.7013]], "relaxed_in": "r²SCAN+rVV10", "starting_structure": "a calculated one from the Alexandria database"}, "ground_state": {"method": "r²SCAN+rVV10", "program": "our DFT code", "energy_above_hull_meV_per_atom": 100, "magnetic_order": "none"}, "notes_on_the_results": {"notes": ["The remaining notes are on the crystal's structure and ground state.", "The crystal's relaxation moved far from the starting structure.", "The crystal's relaxation began in space group P-1 with 6 atoms in the primitive cell, and ended within 0.03 Å of the higher symmetry of space group C2/m.", "Another structure of this formula, one built by analogy with a form of CuAsTe, in space group Pnma, lies 79 meV per atom below the crystal."]}, "run_times": {"this_property": ["Our DFT code, r²SCAN+rVV10 single point with Bader charges (6 atoms, 546 k-points): 20 s on 16 vCPUs (AMD EPYC)."]}}